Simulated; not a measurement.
{"formula": "MgV4O10", "space_group": "P-1", "property": "surface energy and band edges", "of": {"face": "(0 0 1)", "termination": "O, with V at 1.64 Å beneath it as cut"}, "method": {"name": "r²SCAN+U (U = 1 eV on V) on a slab, with HSE06 for the band edges that are marked so", "program": "dft", "known_error": "Magnets with a gap are untested, and on ten faces of other crystals ionisation energies were on average 0.8 eV too low in r²SCAN and 0.4 eV off in HSE06, and up to 1.7 and 1.1 too low. No slab in those tests had a U."}, "notes": ["The slab was started in the crystal's magnetic order, and no other was tried at the face.", "The band edges are the crystal's own, and leave out the face's states in the gap.", "The moments are sizes, for each element's outermost atoms, however deep those lie. Each is within a sphere whose radius is about 0.4 of its atom's shortest bond, so a change in that bond at the face changes the value by that alone.", "The cut isn't flat, but goes round some atoms.", "The cut breaks 7.8 V–O (1.87 Å) bonds per nm², for the two new faces together.", "In the slab's middle, the orbitals that have a U started from the crystal's own filling. Near its faces they went on from a thinner slab's, which had started from that too. The free atoms were slightly shaken. The outer ions' other fillings weren't searched, and one may lie lower.", "The slab is bare and stoichiometric. A learned potential (PET-OMat) chose its cut and starting positions, from which r²SCAN+U relaxed it, with its middle held. A reconstruction may have been missed.", "The remaining notes are on the crystal's structure and ground state.", "r²SCAN+U can choose the wrong magnetic order, or give one to a crystal that really has none.", "A U can give moments to a compound with one d electron that really has none, as it does the metal SrVO₃, and VO₂, whose ions really pair."], "caution": "Some of these results are doubtful; see the notes after them.", "values": {"surface_energy_J_per_m2": 0.98, "ionisation_energy_eV": 7.95, "electron_affinity_eV": 6.81, "ionisation_energy_hse06_eV": 9.08, "electron_affinity_hse06_eV": 6.5, "gap_at_face_eV": 0.88, "filled_surface_states_above_valence_top_eV": 0.26, "tensile_surface_stress_averaged_over_directions_N_per_m": 0.6, "outer_atoms_move_out_from_slab_middle_A": {"O": -0.16}, "moment_within_spheres_of_topmost_atoms_μB": {"V": 0.02}, "their_moment_within_spheres_in_the_crystal_μB": {"V": 0.06}}, "structure": {"cell": {"a": 4.946, "b": 5.268, "c": 7.766, "alpha": 101.8, "beta": 108.23, "gamma": 99.89}, "sites": [["Mg", "1a", 0, 0, 0], ["V", "2i", 0.1553, 0.5965, 0.2072], ["V", "2i", 0.3328, 0.7756, 0.6814], ["O", "2i", 0.057, 0.7481, 0.7789], ["O", "2i", 0.1462, 0.354, 0.9536], ["O", "2i", 0.1866, 0.7742, 0.4499], ["O", "2i", 0.388, 0.9419, 0.1872], ["O", "2i", 0.4772, 0.5123, 0.6943]], "relaxed_in": "r²SCAN+U (U = 1 eV on V)", "starting_structure": "a calculated one from the Materials Project", "slab": {"atoms": 45, "thickness_A": 21.3, "surface_cell": {"a": 4.95, "b": 5.27, "gamma": 99.9}}}, "ground_state": {"method": "r²SCAN+U", "program": "dft", "energy_above_hull_meV_per_atom": 20, "magnetic_order": "ferromagnetic", "kind_of_order_is_decided_in_this_method": false}, "notes_on_the_results": {"notes": ["In HSE06 the crystal and the slab may have their open shells in different states, so its band edges are less sure.", "Another cut of this face gives 0.83 J/m².", "The remaining notes are on the crystal's structure and ground state.", "The magnetic order is undecided, since the lowest states are too close to rank with confidence.", "The gap depends on the order: in r²SCAN+U and on the same k-points, another state, with opposed spins and no net moment, has a gap that is 0.22 eV wider."]}, "run_times": {"this_property": ["The learned potential PET-OMat, first guess at the structure, which DFT may not use (15 atoms): 8 s on 4 vCPUs (Intel Xeon).", "The learned potential PET-OMat, screening and relaxations of candidate slabs, 4 runs: from 1.9 min (at most 96 atoms, 1 face) to 11 min (at most 96 atoms, 17 faces) on 16 vCPUs (AMD EPYC), summing to 18 min.", "r²SCAN+U relaxation in a fixed cell, 16 runs (spin-polarised): from 30 s (15 atoms, 72 k-points, 7 steps) to 7.9 min (75 atoms, 15 k-points, cell with vacuum, 8 steps) on 16 vCPUs (AMD EPYC), summing to 43 min.", "r²SCAN+U single point, 21 runs (spin-polarised): from 11 s (15 atoms, 90 k-points) to 4.7 min (90 atoms, 20 k-points, cell with vacuum) on 16 vCPUs (AMD EPYC), summing to 26 min.", "r²SCAN+U single point with band energies, 4 runs (spin-polarised, cell with vacuum): from 4.0 min (45 atoms, 36 k-points, bands at 38 k-points) to 10 min (90 atoms, 20 k-points, bands at 20 k-points) on 16 vCPUs (AMD EPYC), summing to 26 min.", "r²SCAN+U single point with band energies (15 atoms, 48 k-points, bands at 1 k-point, spin-polarised): 30 s on 4 vCPUs (AMD EPYC).", "HSE06 single point with band energies (15 atoms, 48 k-points, bands at 4 k-points, spin-polarised): 68 s on 16 vCPUs (Intel Xeon).", "HSE06 single point, 3 runs (spin-polarised, cell with vacuum): from 53 min (30 atoms, 16 k-points) to 2.5 h (45 atoms, 12 k-points) on 16 vCPUs (AMD EPYC), summing to 4.8 h.", "HSE06 single point, unfinished (60 atoms, 9 k-points, spin-polarised, cell with vacuum): 6.3 h on 16 vCPUs (AMD EPYC).", "Together these used 207 vCPU-hours.", "These runs were for 5 cuts of its faces together."]}}